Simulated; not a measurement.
{"formula": "LuU4O4S5", "space_group": "I4/mmm", "property": "plasma frequency and Fermi velocity", "method": {"name": "r²SCAN", "program": "The DFT code and BoltzTraP2 26.3.1", "known_error": "In our tests on 28 metals, its plasma frequencies missed the measured ones by 13% in the median and were mostly too high, most of all in the magnets Fe and FeSn, at 1.7 and 2.6 times the measured."}, "notes": ["BoltzTraP2 interpolated the bands from 562 irreducible k-points. The sums over the Fermi surface are at 300 K, without spin–orbit coupling. The plasma frequency is Drude's, unscreened. All electrons are taken to have one mean free path λ, which isn't calculated. Correlations that make electrons heavier are left out.", "In reality an actinide's 5f bands are much changed by spin–orbit coupling and by correlation, which are left out, so these figures are only a rough guide wherever those bands reach the Fermi level.", "These are the figures of the magnetic order that is given, and can change much with that order.", "The remaining notes are on the crystal's structure and ground state.", "A partly filled 5f shell has several states in r²SCAN, and a calculation can end in one that is up to 0.1 eV per atom above the lowest, with another gap and another ranking of the magnetic orders.", "The ground state's moments on uranium are the spins alone, without the orbital moments that spin–orbit coupling brings. The real moments on uranium, and their order, may be quite different, or they may vanish.", "r²SCAN puts the filled 5f levels of uranium too high and the empty ones too low, which can close a gap, and then makes its magnetic order unreliable.", "r²SCAN can give a metal moments that are too large, or that the real one lacks, and can choose the wrong order."], "caution": "Some of these results are doubtful; see the notes after them.", "structure": {"cell": {"a": 3.837, "c": 34.293}, "sites": [["Lu", "2a", 0, 0, 0], ["U", "4e", 0, 0, 0.1913], ["U", "4e", 0, 0, 0.3867], ["O", "8g", 0, 0.5, 0.1504], ["S", "2b", 0, 0, 0.5], ["S", "4e", 0, 0, 0.0768], ["S", "4e", 0, 0, 0.2778]], "relaxed_in": "r²SCAN", "starting_structure": "a measured one from the Crystallography Open Database"}, "values": {"plasma_frequency_eV": 1.44, "rms_fermi_velocity_1e5_m_per_s": 2.14, "resistivity_times_mean_free_path_1e-16_ohm_m2": 57.6, "lowest_plasma_frequency_eV": 0.14, "highest_plasma_frequency_eV": 1.76, "resistivity_times_mean_free_path_along_best_axis_1e-16_ohm_m2": 38.5, "resistivity_times_mean_free_path_along_worst_axis_1e-16_ohm_m2": null, "spin_polarisation_of_current_percent": 50}, "ground_state": {"method": "r²SCAN", "program": "dft", "energy_above_hull_meV_per_atom": 0, "magnetic_order": "ferromagnetic", "kind_of_order_is_decided_in_this_method": false}, "notes_on_the_results": {"notes": ["The plasma frequency is 1.76 eV in the ab plane and 0.14 along c, with a root mean square of 1.44.", "The resistivity times λ is 38.5 × 10⁻¹⁶ Ω m² in the ab plane and 4700 along c, with a harmonic mean of 57.6. A product of over 999 isn't given as a value, since it is only rough, and the k-mesh's noise can make it far too low.", "The mean plasma frequency is 1.25 eV for the majority spin and 0.72 eV for the minority spin, which add in squares. In these sums the two spins have 0.30 and 0.01 states per eV and atom, with root-mean-square velocities of 1.89 and 5.14 × 10⁵ m/s. With one relaxation time, the current's spin polarisation is 50%, in favour of the majority spin.", "A plasma frequency under 0.2 eV may be mostly the k-mesh's noise.", "The remaining notes are on the crystal's structure and ground state.", "The magnetic order is undecided, since the lowest states are too close to rank with confidence."]}, "run_times": {"this_property": ["r²SCAN single point with band energies, 7 runs (14 atoms, 324 k-points, spin-polarised): from 63 s (bands at 40 k-points) to 2.5 min (bands at 562 k-points) on 16 vCPUs (AMD EPYC), summing to 11 min.", "BoltzTraP2, band interpolation and Boltzmann transport, 4 runs (14 atoms, 12 bands): from 5 s (40 irreducible k-points) to 7 s (218 irreducible k-points) on 4 vCPUs (AMD EPYC), summing to 22 s.", "Together these used 3.0 vCPU-hours."]}}